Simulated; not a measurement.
{"formula": "In2SiO5", "space_group": "Pnnm", "property": "electric field gradients and quadrupole couplings", "method": {"name": "r²SCAN", "program": "dft", "known_error": "In our tests on 74 crystals, 83 quadrupole couplings of various elements lay typically 10% from the measured ones, and within 25% four times in five, though small ones can be far off."}, "notes": ["The gradients are for atoms at rest. Vzz is the tensor's principal value of largest size. A coupling is the size of eQVzz/h, for the isotope's tabulated quadrupole moment Q (Stone, IAEA, INDC(NDS)-0833, 2021). A site's number counts its element's sites in the structure's order.", "Spin–orbit coupling is left out, which can move the gradients at and beside In. In our tests it moved some heavy elements' by next to nothing, and Bi's in Bi₂Se₃ by over half.", "The remaining notes are on the crystal's structure and ground state.", "The gap in r²SCAN is typically 20 to 30% too narrow, by our tests."], "caution": "Some of these results are doubtful; see the notes after them.", "values": {"sites": {"In1": {"Vzz_1e21_V_per_m2": 13.9, "asymmetry": 0.0, "Vzz_axis": "towards a neighbouring O", "isotope": "115In", "quadrupole_coupling_size_MHz": 259, "highest_NQR_line_MHz": 43.2}, "In2": {"Vzz_1e21_V_per_m2": -13.5, "asymmetry": 0.01, "Vzz_axis": "along b (towards a neighbouring O)", "isotope": "115In", "quadrupole_coupling_size_MHz": 252, "highest_NQR_line_MHz": 42.1}, "Si": {"Vzz_1e21_V_per_m2": 1.62, "asymmetry": 0.16}, "O1": {"Vzz_1e21_V_per_m2": -7.9, "asymmetry": 0.4, "isotope": "17O", "quadrupole_coupling_size_MHz": 4.89, "highest_NQR_line_MHz": 1.43}, "O2": {"Vzz_1e21_V_per_m2": -6.75, "asymmetry": 0.6, "isotope": "17O", "quadrupole_coupling_size_MHz": 4.18, "highest_NQR_line_MHz": 1.18}, "O3": {"Vzz_1e21_V_per_m2": -6.87, "asymmetry": 0.9, "isotope": "17O", "quadrupole_coupling_size_MHz": 4.25, "highest_NQR_line_MHz": 1.14}, "O4": {"Vzz_1e21_V_per_m2": -8.12, "asymmetry": 0.76, "isotope": "17O", "quadrupole_coupling_size_MHz": 5.02, "highest_NQR_line_MHz": 1.38}}}, "structure": {"cell": {"a": 8.48, "b": 8.612, "c": 6.267}, "sites": [["In", "4e", 0, 0, 0.2425], ["In", "4g", 0.1418, 0.3613, 0], ["Si", "4g", 0.2435, 0.7426, 0], ["O", "4g", 0.0963, 0.1316, 0], ["O", "4g", 0.1103, 0.6046, 0], ["O", "4g", 0.4111, 0.643, 0], ["O", "8h", 0.2243, 0.8506, 0.2143]], "relaxed_in": "r²SCAN", "starting_structure": "a calculated one from the Alexandria database"}, "ground_state": {"method": "r²SCAN", "program": "dft", "energy_above_hull_meV_per_atom": 71, "magnetic_order": "none"}, "notes_on_the_results": {"notes": ["By Löwdin's projections, In1's p orbital along the axis of Vzz holds 0.37 electrons, and the two across it 0.38 each on average; In2's p orbital along the axis of Vzz holds 0.37 electrons, and the two across it 0.35 each on average. These counts move charge from anions to cations, so they compare only between sites with like neighbours, and to about 0.03 electron. In our tests an imbalance of under 0.2 electron followed the gradient poorly.", "Where the asymmetry is near 1, Vzz's sign and axis say little."]}, "run_times": {"this_property": ["r²SCAN single point with electric field gradients (32 atoms, 90 k-points): 11 s on 16 vCPUs (AMD EPYC).", "r²SCAN single point (32 atoms, 90 k-points): 18 s on 16 vCPUs (AMD EPYC).", "Together these used 7.7 vCPU-minutes."]}}